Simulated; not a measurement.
{"material": "amorphous Sb₃₆Ge₁₇Te₄₇", "family": "selector and phase-change alloys", "design": {"base": "Te", "second": "Sb", "second_percent": 36, "third": "Ge", "third_percent": 17, "fourth": null, "fourth_percent": 0}, "nominal_atomic_percent": {"Ge": 17.0, "Sb": 36.0, "Te": 47.0}, "method": "A learned potential (a NEP) cooled 6 melts of about 100 atoms (starting temperature 1200 K) at 0.7 to 2.1 K/ps, under 0.3 GPa, and another, PET-MAD, annealed them. r²SCAN+rVV10 then relaxed each glass's atoms and volume at 0 K. The melts were cooled under a load, which was chosen to bring six trial glasses near their measured densities. So fast a quench leaves more disorder than a real glass has, and the composition may really crystallise or unmix. The cells were relaxed in r²SCAN+rVV10 at one k-point, without spin, first by VASP and then more tightly by our DFT code, which moved a cell's atoms by up to 0.07 Å. The density, the neighbours, the spectrum and HSE06's levels are our DFT code's, of the cells as it left them. The moduli, the formation energy and any dielectric constant are VASP's, of the cells as VASP had left them. A cell counts as relaxed if no force is over 0.15 eV/Å. A learned potential proposes how the ions follow a strain or a field, and directions in which it slides are pinned. That can leave one cell's modulus a fifth too high. The moduli are Voigt's averages, an upper bound. Neighbours are counted within 0.4 Å of the sum of their covalent radii but not across four-membered rings, and their means are over the atoms. The mean bond length averages each kind of bond's median. The formation energy is from the elements' crystals and molecules, whose runs had their own cutoff and k-meshes, with no correction. The electrons' responses are plain r²SCAN's. The spectrum is our DFT code's, of independent electrons on a 2×2×2 mesh, with the empty bands raised by HSE06's shift. Tauc's line is fitted where α is 100,000 to 400,000 per cm. The index is at 1550 nm, from that spectrum alone. The index leaves out the defects' absorption, below the Tauc gap or under 0.25 eV in r²SCAN. A nearly gapless cell's index can be a fifth from the others'. In plain r²SCAN the mean gap of the cells is 0.43 eV at Γ, but 0.21 eV on the spectrum's mesh, so a gap at Γ can overstate a cell's band gap.", "check_against_measurements": {"summary": "Against measurements on chalcogenide films and glasses, this method's mean error, and its root-mean-square error in a change, were: density 3% low and 4% (32 cases, and 1 with no value); Young's modulus 14% low and 20% (32 cases); index 7% high and 11% (18 cases); dielectric constant κ 4% high and 24% (8 cases, and 2 with no value); Tauc gap 22% low and 29% (27 cases). Over amorphous materials of all sorts, they were 1% high and 2% for 50 bond lengths, and 1% high and 13% for 53 coordination numbers. Between like materials the Tauc gap did no better than predicting no change. There were too few cases to judge dielectric constant κ. No formation energy or thermal conductivity was compared. The check didn't have our DFT code's relaxation, spectra and levels, so the errors with those are untested.", "properties": {"density": {"bar": "met", "least_change_taken_as_resolved": "10%"}, "Young's modulus": {"bar": "missed, with an error in a change of 20%, against a bar of 13% and 44% for predicting no change", "least_change_taken_as_resolved": "22%"}, "refractive index": {"bar": "missed, with an error in a change of 11%, against a bar of 3.5% and 22% for predicting no change", "least_change_taken_as_resolved": "13%"}, "mean bond length": {"bar": "missed, with an error in a change of 2.7% among films, against a bar of 2% and 22% for predicting no change", "least_change_taken_as_resolved": "4%"}, "mean coordination number": {"bar": "missed, with an error in a change of 13% (15% among films), against a bar of 10% and 69% for predicting no change", "least_change_taken_as_resolved": "17%"}}, "failed": {"Tauc gap, between like materials": "an error in a change of 29%, against a bar of 9% and 24% for predicting no change"}}, "caution": "Some of these results are doubtful; see the notes after them.", "density_g_per_cm3": {"mean": 5.825, "standard_error": 0.023, "cells": 5}, "youngs_modulus_gpa": null, "refractive_index": {"mean": 5.231, "standard_error": 0.119, "cells": 5}, "tauc_gap_ev": {"mean": 0.499, "standard_error": 0.043, "cells": 5}, "mean_coordination": {"mean": 2.864, "standard_error": 0.03, "cells": 5}, "mean_bond_length_angstrom": {"mean": 2.819, "standard_error": 0.005, "cells": 5}, "formation_energy_ev_per_atom": {"mean": 0.046, "standard_error": 0.003, "cells": 5}, "reuss_lower_bound_on_youngs_modulus_gpa": null, "neighbours": {"Ge": {"Ge": {"number": 0.447, "median_distance_angstrom": 2.545}, "Sb": {"number": 0.682, "median_distance_angstrom": 2.742}, "Te": {"number": 2.506, "median_distance_angstrom": 2.709}}, "Sb": {"Ge": {"number": 0.322, "median_distance_angstrom": 2.742}, "Sb": {"number": 1.078, "median_distance_angstrom": 2.92}, "Te": {"number": 1.822, "median_distance_angstrom": 2.889}}, "Te": {"Ge": {"number": 0.906, "median_distance_angstrom": 2.709}, "Sb": {"number": 1.396, "median_distance_angstrom": 2.889}}}, "spectrum": {"note": "Near and below the gap it includes the defect states that so fast a quench leaves. There one cell's transition can dominate, and so coarse a mesh can exaggerate it. Points that those lowest transitions dominate are left out.", "photon_energy_ev": [1.0, 1.5, 2.0, 2.5, 3.0, 3.5], "epsilon_2": [11.291, 17.982, 22.273, 22.866, 20.158, 16.334]}, "each_cells_hse06_gap_between_levels_at_gamma_ev": [0.69, 0.473, 0.805, 0.562, 0.577], "hse06_shift_of_the_spectrum_ev": 0.234, "each_cells_refractive_index": [5.382, 5.322, 5.344, 5.357, 4.743], "notes_on_the_results": {"why_null": "Values of youngs_modulus_gpa and reuss_lower_bound_on_youngs_modulus_gpa that aren't known to be sound are left out.", "remarks": ["1 of the 6 melts showed Bragg peaks at first, and ended amorphous only when cooled again, faster.", "1 of the 6 melts ended with crystallites or stacked layers, and is left out.", "Cell 2 gave no response to a field. As VASP had left it, its gap in r²SCAN is under 0.25 eV, which is too narrow for a finite field.", "Cell 3 gave no response to a field. As VASP had left it, its Born charges missed their sum rule by over 0.1 e an atom, as a stalled run's can, and it is left out.", "Cell 4 gave no response to a field. The electrons didn't reach self-consistency.", "HSE06's highest filled and lowest empty levels at Γ may be a defect's.", "HSE06's shift is how much further apart it puts the six levels on each side of the gap, on average, than r²SCAN does.", "Tauc's line is fitted to the cells' mean r²SCAN spectrum of independent electrons, raised by HSE06's shift, where α is 100,000 to 400,000 cm⁻¹.", "The cells that have a spectrum have a mean density of 5.825 g/cm³.", "These cells' mean spectrum absorbs at the index's wavelength (α is about 60,000 cm⁻¹), so that figure is the real part."]}, "run_times": ["melt and quench on a learned NEP in LAMMPS, and an anneal on PET-MAD-S 1.6, 6 runs (100 atoms): 1,122 to 1,971 s each on 4 vCPUs (AMD EPYC).", "r²SCAN+rVV10 relaxation in our DFT code, 5 runs (100 atoms): 66 to 88 s each on 8 vCPUs (AMD EPYC).", "r²SCAN optical spectrum and HSE06 levels in our DFT code, 5 runs (100 atoms): 113 to 218 s each on 16 vCPUs (AMD EPYC, Intel Xeon)."]}